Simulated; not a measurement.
{"formula": "Ag(XeF2)2(PF6)", "space_group": "I4/mcm", "property": "refractive index and optical absorption", "method": {"name": "r²SCAN+rVV10 by independent particles, moved to HSE06's gap, without excitons, local fields, phonons or spin–orbit coupling", "program": "dft", "known_error": "In our tests on 54 crystals with direct gaps over 1.2 eV, it missed the refractive index measured below the gap by 3% on average, while Abbe numbers were about a quarter too high, and absorption near the edge was often only half the measured."}, "notes": ["Local fields would lower the index and the absorption most for light polarised perpendicular to its layers. In our tests on four layered semiconductors, that index less the one within the layers was 0.2 to 0.6 too high, so a large birefringence may be half the real one, and a small one many times too small or of the wrong sign. If p, d or f levels of Xe form a band edge, spin–orbit coupling mixes them, which can shrink the spread between polarisations.", "The onsets share the error of HSE06's gap. In our tests on 80 compounds of Cu or Ag, HSE06 missed the measured gap by 0.35 eV on average, and was usually too narrow.", "The remaining notes are on the crystal's structure and ground state.", "A measured crystal that otherwise matches it is reported with a distortion to a lower symmetry, which the calculated one lacks.", "r²SCAN+rVV10 puts Cu's and Ag's filled d levels too high, so such a compound's gap is typically 1 to 2 eV too narrow, and can close."], "values": {"refractive_index_at_long_wavelengths": 1.86, "electronic_permittivity": 3.45, "refractive_index_at_589_nm": 2.02, "refractive_index_at_589_nm_by_polarisation": {"across c": 1.93, "along c": 2.18}, "birefringence_at_long_wavelengths": 0.195, "birefringence_at_589_nm": 0.254, "abbe_number": 5.2, "onset_of_direct_absorption_at_1_per_μm_eV": 2.87, "onset_above_band_gap_eV": 0.17, "onset_of_direct_absorption_at_10_per_μm_eV": 3.06, "direct_absorption_at_589_nm_per_μm": 0, "efficiency_of_an_ideal_solar_cell_0.5_μm_thick_by_direct_absorption_percent": 5.7}, "structure": {"cell": {"a": 8.211, "c": 12.675}, "sites": [["Ag", "4d", 0, 0.5, 0], ["P", "4c", 0, 0, 0], ["Xe", "8e", 0.25, 0.25, 0.25], ["F", "8f", 0, 0, 0.1276], ["F", "16k", 0.0838, 0.1786, 0], ["F", "16l", 0.116, 0.616, 0.1464]], "relaxed_in": "r²SCAN+rVV10", "starting_structure": "a measured one from the Crystallography Open Database"}, "ground_state": {"method": "r²SCAN+rVV10", "program": "dft", "energy_above_hull_meV_per_atom": 0, "magnetic_order": "none"}, "notes_on_the_results": {"notes": ["Every transition is moved up by 1.03 eV, which makes the least direct gap 2.86 eV, as in HSE06. The band gap in HSE06 is 2.70 eV, and without phonons nothing is absorbed between the two.", "The transition across r²SCAN+rVV10's least direct gap, at Γ, is allowed: its Kane energy 2|p|²/m is 1.44 eV, as a mean over polarisations (2.2 across c and 0.00 along c). That is summed over the 2 transitions within about 0.03 eV of the lowest.", "Some polarisation reaches 1 per μm at 2.86 eV, and at 3.06 eV all of them do, a spread of 0.20 eV. By axis, it is first reached at 2.86 eV across c and 3.06 eV along c.", "Up to 10 eV, the mean ε₂, smoothed, has peaks of 8.8 at 3.5 eV and 2.3 at 7.8 eV.", "Sunlight (AM1.5G) offers 4.0 mA/cm² above the band gap of 2.70 eV, of which a film 500 nm thick on a mirror, with no reflection at its front, absorbs 2.6 by direct transitions. With only the radiative loss of a perfect absorber with that gap, a film's efficiency would be 5.7%.", "The remaining notes are on the crystal's structure and ground state.", "Its volume ends 6% smaller than in the measured structure from which it began. The calculation leaves out thermal and zero-point expansion.", "The crystal's relaxation began in space group I-4c2 with 28 atoms in the primitive cell, and ended within 0.03 Å of the higher symmetry of space group I4/mcm."]}, "run_times": {"this_property": ["HSE06 single point with band energies (28 atoms, 3×3×3 k-mesh, bands at 5 k-points): 68 s on 16 vCPUs (AMD EPYC).", "r²SCAN+rVV10 single point with independent-particle optics, 2 runs (28 atoms, 75 k-points): 31 s (1 k-point for the optics, 41 empty bands) and 5.1 min (89 empty bands) on 16 vCPUs (AMD EPYC).", "Together these used 1.8 vCPU-hours."]}}